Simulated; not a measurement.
{"formula": "NdPt4Ge12", "space_group": "Im-3", "property": "electric field gradients and quadrupole couplings", "method": {"name": "r²SCAN", "program": "our DFT code", "known_error": "These runs use's own PAW data, which differ from the ground state's."}, "notes": ["The gradients are for atoms at rest. Vzz is the tensor's principal value of largest size. A coupling is the size of eQVzz/h, for the isotope's tabulated quadrupole moment Q (Stone, IAEA, INDC(NDS)-0833, 2021).", "Spin–orbit coupling is left out, which can move the gradients at and beside Pt. In our tests it moved some heavy elements' by next to nothing, and Bi's in Bi₂Se₃ by over half.", "We haven't compared a gradient at Pt with measurement, so the known error doesn't cover it.", "In our tests on five metals of lanthanides with 4f in the core, each relaxed in both codes, our DFT code's and VASP's gradients at atoms other than the lanthanide and Pt differed by up to a quarter, and small ones and their asymmetries by more.", "Any hyperfine field from the 4f moments of Nd is left out.", "The remaining notes are on the crystal's structure and ground state.", "Nd is calculated as trivalent, with its 4f electrons held in the core, so their moment and levels are left out. Its PAW file is pslibrary's, regenerated with an added f projector that was set by agreement with VASP.", "The ground state's values with spin–orbit coupling are our DFT code's without it, plus the changes that VASP finds in r²SCAN, since our DFT code can't add it with our PAW files that hold 4f electrons in the core."], "caution": "Some of these results are doubtful; see the notes after them.", "structure": {"cell": {"a": 8.647}, "sites": [["Nd", "2a", 0, 0, 0], ["Pt", "8c", 0.25, 0.25, 0.25], ["Ge", "24g", 0, 0.1505, 0.3546]], "relaxed_in": "r²SCAN", "starting_structure": "a calculated one from the Materials Project"}, "values": {"sites": {"Nd": {"Vzz_1e21_V_per_m2": 0.0}, "Pt": {"Vzz_1e21_V_per_m2": 8.36, "asymmetry": 0.0, "Vzz_axis": "along ⟨111⟩"}, "Ge": {"Vzz_1e21_V_per_m2": 5.39, "asymmetry": 0.1, "isotope": "73Ge", "quadrupole_coupling_size_MHz": 25.5, "highest_NQR_line_MHz": 4.25}}}, "ground_state": {"method": "r²SCAN", "program": "our DFT code", "energy_above_hull_meV_per_atom": 31, "magnetic_order_without_4f_moments": "none"}, "notes_on_the_results": {"notes": ["Among the atoms of Pt, Vzz lies along 4 different directions.", "By Löwdin's projections in our DFT code, Pt's d orbitals hold 8.91 electrons, and dxy + dx²−y² − (dxz + dyz)/2 − dz² is −0.06, with z along the axis of Vzz. These counts move charge from anions to cations, so they compare only between sites with like neighbours, and to about 0.03 electron. A positive imbalance makes Vzz more positive, but uneven p orbitals, which aren't counted, often outweigh it.", "The gradient at Pt is what is left of large parts that cancel.", "At Ge, a coarser mesh of k-points may change the gradient by up to a quarter, or by 0.04 × 10²¹ V/m² where it is small."]}, "run_times": {"this_property": ["Our DFT code, r²SCAN single point with electric field gradients (17 atoms, 9×9×9 k-mesh): 73 s on 4 vCPUs (Intel Xeon).", "Our DFT code, r²SCAN single point with electric field gradients on a coarser k-mesh as a check (17 atoms, 256 k-points): 18 s on 4 vCPUs (Intel Xeon).", "Our DFT code, r²SCAN single point (17 atoms, 256 k-points): 34 s on 4 vCPUs (AMD EPYC).", "Together these used 8.3 vCPU-minutes."]}}